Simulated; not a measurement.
{"formula": "SrHTe", "space_group": "R3m", "property": "spin–orbit splittings at the band edges", "method": {"name": "r²SCAN with spin–orbit coupling", "program": "dft", "known_error": "In our tests on 11 semiconductors with no atom heavier than tellurium, r²SCAN's split-off energies were typically 5% under the measured ones (in Carrier and Wei, arXiv:cond-mat/0403409), while its gaps are usually too narrow, and its spin splittings have had only one test against measurement (Sakano et al., arXiv:1205.3005)."}, "notes": ["The bands, and so the gap, were made self-consistent with spin–orbit coupling, with no atom moved.", "Coordinates of k are in the reciprocal axes of the conventional cell.", "The remaining notes are on the crystal's structure and ground state.", "The gap in r²SCAN+rVV10 is typically 20 to 30% too narrow, by our tests.", "With spin–orbit coupling a gap in r²SCAN+rVV10 is usually too narrow, so it needn't be nearer the real one than the gap without."], "values": {"r²SCAN_gap_without_the_coupling_eV": 2.75, "r²SCAN_gap_with_the_coupling_eV": 2.5, "valence_top_at": "zone-boundary point k = (0, 0, 1.5)", "conduction_bottom_at": "zone-boundary point k = (0, 0.5, 1)", "valence_spin_splitting_meV": 0, "valence_spin_splitting_coefficient_α_eV_Å": "under 0.05", "conduction_spin_splitting_meV": 0, "conduction_spin_splitting_coefficient_α_eV_Å": 0.1}, "structure": {"cell": {"a": 4.638, "c": 24.49}, "sites": [["Sr", "3a", 0, 0, 0], ["Sr", "3a", 0, 0, 0.1692], ["H", "3a", 0, 0, 0.322], ["H", "3a", 0, 0, 0.3534], ["Te", "3a", 0, 0, 0.5825], ["Te", "3a", 0, 0, 0.7542]], "relaxed_in": "r²SCAN+rVV10", "starting_structure": "a calculated one from the Alexandria database"}, "ground_state": {"method": "r²SCAN+rVV10", "program": "dft", "energy_above_hull_meV_per_atom": 51, "magnetic_order": "none"}, "notes_on_the_results": {"notes": ["Without the coupling, neither edge is a threefold level that lies clear of the other bands, so no split-off energy is given.", "Spins at the valence edge: the band's two branches lie within 1 meV of each other. Near the zone-boundary point k = (0, 0, 1.5) they have no splitting that is linear in k, or one with a coefficient under 0.05 eV Å. The fit gives about 0.006, which is too small to be resolved here.", "Spins at the conduction edge: the band's two branches lie within 1 meV of each other. Near the zone-boundary point k = (0, 0.5, 1) they part by 2αk, with a linear coefficient α of 0.10 eV Å along [1 0 0], under 0.05 roughly along [2 3 −1], and next to nothing at right angles to both. The spins mix Rashba's pattern with Dresselhaus's. Their component along any one axis makes up at most 86% of their squared length, with each direction of k weighted by its splitting squared. The points that are equivalent to it, or nearly, have other axes, and over them all the share is 48%. Rashba's pattern makes up 42% of the spins' squared length, with the same weights."]}, "run_times": {"this_property": ["r²SCAN single point, 2 runs (6 atoms): 6 s (64 k-points) and 10 s (256 k-points) on 4 vCPUs (Intel Xeon).", "r²SCAN single point with band energies, 2 runs (6 atoms, 64 k-points): 9 s (bands at 23 k-points) and 12 s (bands at 48 k-points) on 4 vCPUs (Intel Xeon).", "r²SCAN+SOC single point with band energies (6 atoms, 64 k-points, with a search for the band edges over many further k-points): 12 s on 16 vCPUs (Intel Xeon).", "Together these used 5.7 vCPU-minutes."]}}